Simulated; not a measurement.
{"formula": "YRhBi2", "space_group": "P4/nmm", "property": "Bader charges", "method": {"name": "r²SCAN+rVV10, with Bader's analysis of the density", "program": "our DFT code", "known_error": "In our tests on over 100 crystals, our DFT code's and VASP's mean charges of an element differed by 0.01 e in the median, and by about 0.3 e at most, in perchlorates, where our DFT code's match a calculation with all the electrons."}, "notes": ["Sites are numbered by element in the order of the structure's list, and are given only where an element's atoms differ by 0.05 e or more.", "A Bader charge is not an oxidation state: in a salt it's usually smaller, and in an alloy it also counts how the atoms share the space.", "Our own script averages the atoms' charges, and gives any maximum of the density on a bond between two like atoms of a non-metal or metalloid to those atoms.", "Electrons between the atoms, as in an electride, count as an atom's unless the density has a maximum there.", "The values leave out spin–orbit coupling.", "The remaining notes are on the crystal's structure and ground state.", "The magnetic orders were compared without spin–orbit coupling, which is strong on Rh, and can change which is lowest."], "caution": "The crystal's structure or ground state is in some doubt; see the notes after the results.", "structure": {"origin_choice": 2, "cell": {"a": 4.535, "c": 9.467}, "sites": [["Y", "2c", 0.25, 0.25, 0.2277], ["Rh", "2a", 0.75, 0.25, 0], ["Bi", "2b", 0.75, 0.25, 0.5], ["Bi", "2c", 0.25, 0.25, 0.8352]], "relaxed_in": "r²SCAN+rVV10", "starting_structure": "a calculated one from the Alexandria database"}, "values": {"mean_charges_e": {"Y": 1.67, "Rh": -0.85, "Bi": -0.41}, "charges_of_unlike_sites_e": {"Bi1": -0.58, "Bi2": -0.24}, "mean_basin_volumes_Å3": {"Y": 16.4, "Rh": 20.6, "Bi": 30.2}}, "ground_state": {"method": "r²SCAN+rVV10", "program": "our DFT code", "energy_above_hull_meV_per_atom": 54, "magnetic_order": "ferromagnetic", "kind_of_order_is_decided_in_this_method": false}, "notes_on_the_results": {"notes": ["The remaining notes are on the crystal's structure and ground state.", "The magnetic order is undecided, since the lowest states are too close to rank with confidence. DFT often gives a metal weak moments that the real one lacks, so this one's may not be real."]}, "run_times": {"this_property": ["Our DFT code, r²SCAN+rVV10 single point with Bader charges (8 atoms, 512 k-points, spin-polarised): 20 s on 16 vCPUs (AMD EPYC)."]}}